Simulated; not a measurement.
{"material": "amorphous Hf₇₉Al₂₁ oxynitride with 7% N", "nominal_atomic_percent": {"Al": 7.42, "Hf": 27.91, "N": 4.53, "O": 60.15}, "how_its_cells_were_made": "The learned potential PET-MAD-S 1.6 cooled 6 melts of about 100 atoms (starting temperature 4300 to 4500 K) at 94 to 99 K/ps, with its pressure corrected to DFT's, to 45% of their starting temperature, and then to 300 K in a few ps. VASP, in r²SCAN+rVV10 without spin, then relaxed each glass's atoms and volume at 0 K. Springs kept the hot anions from pairing. So fast a quench leaves more disorder than a real glass has, and the composition may really crystallise or unmix.", "cell": "Number 2 of 6. One cell's values scatter about the glass's.", "atoms_in_the_cell": {"Al": 8, "Hf": 28, "N": 4, "O": 62}, "structure": {"method": "A learned potential's quench, last relaxed in r²SCAN+rVV10 by our DFT code.", "cubic_cell_side_angstrom": 10.649, "positions_angstrom": {"Al": [[7.46, 8.78, 4.81], [2.03, 8.96, 3.06], [3.41, 2.07, 5.5], [3.05, 6.88, 6.38], [8.39, 7.22, 2.06], [3.43, 9.6, 0.61], [1.0, 0.73, 5.81], [1.33, 0.61, 0.48]], "Hf": [[3.42, 6.43, 0.9], [8.18, 5.0, 4.83], [9.14, 4.5, 1.58], [6.09, 6.85, 6.99], [3.55, 4.17, 7.72], [8.9, 10.49, 6.49], [7.28, 1.93, 0.18], [1.39, 7.58, 9.34], [6.51, 10.02, 8.45], [3.69, 4.49, 3.82], [0.78, 6.46, 3.65], [4.13, 1.53, 8.93], [0.43, 4.24, 6.01], [6.39, 2.78, 6.5], [3.95, 2.14, 1.61], [6.08, 4.69, 1.49], [6.43, 9.57, 1.89], [6.65, 1.66, 3.59], [4.57, 10.1, 5.66], [9.65, 2.19, 8.62], [0.06, 7.81, 6.48], [9.69, 10.3, 3.03], [9.36, 9.61, 10.24], [4.83, 7.58, 3.82], [9.09, 5.28, 9.0], [6.75, 7.28, 10.25], [1.02, 2.71, 3.38], [1.45, 3.75, 0.15]], "N": [[5.38, 1.38, 5.23], [1.62, 4.68, 3.93], [9.84, 4.02, 7.62], [3.29, 0.63, 10.56]], "O": [[4.66, 10.6, 7.69], [7.65, 5.43, 2.94], [3.46, 9.07, 4.06], [7.75, 5.5, 0.37], [1.6, 7.37, 5.25], [8.93, 8.48, 5.76], [0.62, 9.39, 9.77], [8.71, 0.86, 9.92], [4.58, 8.71, 1.63], [8.24, 0.22, 4.55], [1.98, 5.81, 10.28], [4.19, 3.73, 5.68], [10.01, 6.08, 5.37], [10.32, 6.91, 8.35], [6.72, 7.09, 4.94], [5.3, 0.75, 2.16], [0.28, 9.79, 6.28], [6.76, 9.54, 6.41], [9.82, 3.77, 4.37], [7.51, 6.43, 8.52], [7.69, 1.42, 7.34], [0.59, 2.0, 9.9], [6.66, 7.49, 1.74], [2.08, 7.86, 7.59], [5.99, 0.96, 9.63], [4.74, 5.9, 2.58], [5.31, 3.35, 2.95], [10.64, 3.31, 1.77], [7.4, 3.12, 4.72], [0.31, 0.86, 4.04], [8.61, 9.55, 8.32], [2.3, 7.23, 2.47], [5.2, 5.98, 0.02], [4.38, 6.01, 7.51], [9.89, 6.26, 2.36], [10.31, 0.03, 1.17], [8.22, 3.33, 9.7], [2.98, 3.38, 9.52], [3.09, 2.18, 7.32], [3.07, 4.31, 1.5], [5.78, 8.16, 8.65], [8.29, 8.71, 3.07], [1.89, 2.02, 1.5], [7.78, 0.53, 1.99], [1.42, 2.54, 5.53], [2.74, 0.37, 5.59], [3.1, 2.37, 3.63], [7.64, 3.13, 1.82], [3.07, 8.11, 10.37], [5.42, 3.05, 0.41], [10.3, 1.29, 6.96], [6.97, 9.39, 10.53], [5.33, 3.19, 8.14], [8.88, 7.83, 0.4], [4.56, 8.09, 6.1], [2.08, 9.97, 1.67], [10.32, 4.86, 10.53], [5.97, 9.39, 3.96], [0.31, 8.76, 3.4], [3.84, 6.18, 4.87], [1.99, 5.22, 6.88], [6.92, 4.92, 6.43]]}}, "density": {"method": "The volume that VASP's r²SCAN+rVV10 gave after the learned potential's quench.", "known_error": "It was 4% from the measured density (root mean square) in 45 oxide glasses and dense films.", "g_per_cm3": 8.61}, "thermal_conductivity": {"method": "Calculated by the harmonic theory of Allen and Feldman, in r²SCAN+rVV10 without spin, by our plane-wave PAW DFT code. That relaxed the cell's atoms again at its volume, to 0.003 eV/Å, and found its force constants by perturbation theory, at 500 eV and Γ. They were interpolated to 4×4×4 wavevectors, with the long-ranged forces of the Born charges. A mode's diffusivity sums its couplings to the others by the heat flux, and we gave that sum's delta function a Gaussian's standard deviation of 1.2 meV, which is four spacings of the lower half of the modes. The modes have Bose–Einstein statistics, and the structure is frozen at every temperature. Anharmonicity, the long free paths of sound waves, any electrons' heat and a film's interfaces are left out.", "known_error": "It usually reads low, and it failed its check on films. For about 55 bulk oxide glasses at room temperature, it gave a median 0.8 of the measured value, and 0.65 to 1.1 for eight in ten. About a quarter of those were measured as diffusivities, which we multiplied by our own heat capacities. For 19 oxide and nitride films the median was 0.8 too, but that range was 0.5 to 1.6, and it predicted the changes between one laboratory's films no better than assuming none. In–Zn and In–Ga–Zn oxides read 0.45 to 0.75, and no oxide of Hf or Zr could be checked. Other temperatures are nearly unchecked, and the cold values can be much lower still, as Si₃N₄'s was at 100 K.", "at_300_k_w_per_m_k": 0.841, "along_x_y_and_z_at_300_k_w_per_m_k": [0.841, 0.868, 0.815], "by_temperature_w_per_m_k": {"100 K": 0.386, "150 K": 0.545, "200 K": 0.672, "250 K": 0.77, "300 K": 0.841, "400 K": 0.934, "500 K": 0.987, "600 K": 1.02}}, "dielectric_response": {"method": "Perturbation theory in r²SCAN+rVV10 by our DFT code, on a shifted 2×2×2 mesh, with the ions' part from the harmonic modes at Γ. One soft mode can dominate that part in a cell.", "known_error": "These weren't themselves checked against measurements. In 356 oxide cells both constants were a median 2% above those of a method in VASP, whose static constant erred by about 25% against measured oxides. That one was 1.6 to 1.8 times too high for five of nine films with much La or Zr, and only 0.4 to 0.6 of the four highest measured constants, those of Nb₂O₅, SrTa₂O₆, LaLuO₃ and a bismuth borate.", "electronic_dielectric_constant": 4.31, "static_dielectric_constant": 18.5, "mean_born_charges_e": {"Al": 3.13, "Hf": 4.86, "N": -2.96, "O": -2.41}}, "run_times": ["r²SCAN+rVV10 relaxation, perturbation theory with a field and Allen–Feldman sums in our DFT code (102 atoms): 839 s on 16 vCPUs (AMD EPYC)."]}